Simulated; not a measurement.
{"formula": "Rb6ICl5", "space_group": "C2/m", "property": "spin–orbit splittings at the band edges", "method": {"name": "r²SCAN with spin–orbit coupling", "program": "dft", "known_error": "In our tests on 11 semiconductors with no atom heavier than tellurium, r²SCAN's split-off energies were typically 5% under the measured ones (in Carrier and Wei, arXiv:cond-mat/0403409), while its gaps are usually too narrow, and its spin splittings have had only one test against measurement (Sakano et al., arXiv:1205.3005)."}, "notes": ["The bands, and so the gap, were made self-consistent with spin–orbit coupling, with no atom moved.", "The crystal has an inversion, which with time reversal keeps every level twofold, so no band's spins are split.", "The remaining notes are on the crystal's structure and ground state.", "The gap of a halide in r²SCAN+rVV10 is typically 25 to 35% too narrow, by our tests.", "With spin–orbit coupling a gap in r²SCAN+rVV10 is usually too narrow, so it needn't be nearer the real one than the gap without."], "values": {"r²SCAN_gap_without_the_coupling_eV": 4.94, "r²SCAN_gap_with_the_coupling_eV": 4.71, "valence_top_at": "Γ", "conduction_bottom_at": "Γ", "valence_spin_splitting_meV": 0, "valence_spin_splitting_coefficient_α_eV_Å": 0, "conduction_spin_splitting_meV": 0, "conduction_spin_splitting_coefficient_α_eV_Å": 0}, "structure": {"cell": {"a": 8.19, "b": 14.171, "c": 8.18, "beta": 109.61}, "sites": [["Rb", "4i", 0.2654, 0, 0.7405], ["Rb", "8j", 0.2367, 0.3236, 0.7408], ["I", "2a", 0, 0, 0], ["Cl", "2d", 0, 0.5, 0.5], ["Cl", "4g", 0, 0.3325, 0], ["Cl", "4h", 0, 0.1612, 0.5]], "relaxed_in": "r²SCAN+rVV10", "starting_structure": "a calculated one from the Alexandria database"}, "ground_state": {"method": "r²SCAN+rVV10", "program": "dft", "energy_above_hull_meV_per_atom": 19, "magnetic_order": "none"}, "notes_on_the_results": {"notes": ["Without the coupling, the valence edge at Γ has three levels within 62 meV. With it, the second pair of levels there lies 41 meV lower than the first, and the third 776 meV lower. The closest fit to one threefold level has a split-off energy of 754 meV. That doesn't count as a value, since without the coupling another level lies 734 meV lower, and the coupling here may be strong enough to mingle the two.", "Without the coupling, the conduction edge isn't a threefold level that lies clear of the other bands, so it gets no split-off energy."]}, "run_times": {"this_property": ["r²SCAN single point, 2 runs (12 atoms): 9 s (3×3×3 k-mesh) and 33 s (100 k-points) on 4 vCPUs (Intel Xeon).", "r²SCAN single point with band energies (12 atoms, 3×3×3 k-mesh, bands at 75 k-points): 10 s on 16 vCPUs (Intel Xeon).", "r²SCAN single point with band energies (12 atoms, 3×3×3 k-mesh, bands at 5 k-points): 15 s on 4 vCPUs (Intel Xeon).", "r²SCAN+SOC single point with band energies (12 atoms, 3×3×3 k-mesh, with a search for the band edges over many further k-points): 18 s on 16 vCPUs (Intel Xeon).", "Together these used 11 vCPU-minutes."]}}